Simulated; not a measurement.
{"material": "Pm-3n V₃Ge(100) on Pnma GeSe(100)", "family": "metals on semiconductors and insulators", "design": {"substrate": "GeSe", "film": "V3Ge", "fit": 1}, "method": "One abrupt interface between two stoichiometric slabs in vacuum, at 0 K, with the film strained to the substrate. Indices are on the axes of each space group's standard setting. Each crystal was relaxed beforehand in r²SCAN+rVV10 in VASP. The learned potential PET-MAD ranked its faces and endings, and with D3 chose the arrangement, and but for magnetic metals and some other magnets set the film's thinning and inner displacements and each slab's far face, which DFT holds as they are. r²SCAN+rVV10 in our DFT code (PAW, 480 eV, dipole correction) relaxed up to 6 Å on each side of the interface, and the same atoms of each slab alone, for up to three pairs of endings. The values are those of the pair with the highest work of separation less the cost of its two cuts, which is the potential's less what the bare slabs gain in DFT. Band edges are those of the unstrained bulk crystals in HSE06, plus any spin–orbit shift from r²SCAN in VASP, lined up by the atoms' potentials in each slab's middle, and followed to the interface along any field there.", "check_against_measurements": {"summary": "The barriers were compared with published measurements on 249 pairs, whatever face was measured and with a pair's two barriers related by its measured gap, and were 0.45 eV off for electrons and 0.53 for holes (root mean square), with the largest misses on wide gaps. Their differences between two substrates under one metal beat predicting none, though for electrons only narrowly without the gaps of over 5 eV, but those between two metals on one substrate didn't: they were 0.44 eV off against 0.38, though 70% of those measured at 0.2 eV or more had the right sign. The works were compared with those of 62 pairs, mostly from liquid drops on ceramics or glass and then raised by 28% (the median by which the solid metals' calculated surface energies exceed their liquids' measured surface tensions), and were 0.76 J/m² too high on average, most of all on nitrides, SiC and diamond, and their differences were worse than predicting none (1.04 against 0.54 J/m²). The dipole is unchecked. Where two metals' barriers were calculated to differ by 0.65 eV or more, the measured difference was typically a third of that, so a ranking of metals is the calculation's, and may not hold in real contacts. The 25 electron barriers that were calculated at 0.6 eV or less, with 1.5 eV or more for holes, were 0.5 eV too low on average. About a fifth of the library was added after this comparison: most of its magnets, ordered alloys and semimetals, every crystal of over 24 atoms, and those with Pr, Nd or a noble gas. Eleven electron barriers with those metals, seven of them Cr's, were then 0.77 eV off, or 0.43 without Cr on BN, which was 2.2 eV too low. Three more were stopped unfinished.", "properties": {"electron barrier": {"bar": "missed, with an error in a change of substrate of 0.63 eV, against a bar of 0.40 and 1.31 for predicting no change", "least_change_taken_as_resolved": "0.65 eV"}, "hole barrier": {"bar": "missed, with an error in a change of substrate of 0.80 eV, against a bar of 0.40 and 1.71 for predicting no change", "least_change_taken_as_resolved": "0.8 eV"}}, "failed": {"a barrier's change between two metals on one substrate": "an error of 0.44 eV, against a bar of 0.40 and 0.38 for predicting no change", "work of separation": "an error in a change of 1.04 J/m², against a bar of 0.45 and 0.54 for predicting no change"}}, "known_limit": "Against measurements of liquid metals on crystals with a gap, this method's works of separation did worse than predicting no change. They are those of ideal, clean faces, and can be many times the measured ones, above all on diamond, SiC and nitrides.", "warnings": ["V₃Ge is taken to have no magnetic order, and so has no spin here, whether or not r²SCAN would give it a moment.", "Nothing tests how far the two crystals would react in time, or whether this interface could be grown. Other faces, endings or oxygen contents can give very different values."], "caution": "Some of these results are doubtful; see the notes after them.", "substrate": {"formula": "GeSe", "space_group": "Pnma", "lattice_lengths_A": [10.904, 3.785, 4.571], "face": "(100)", "cells_in_the_ending": 1, "outer_planes_before_relaxing": "GeSe, GeSe at 2.6 Å", "on_the_relaxed_bare_face": "each element's outermost atom lies at a depth of 0.0 Å for Ge and 0.2 Å for Se", "hse06_gap_eV": 1.33, "r2scan_rvv10_gap_without_spin_orbit_coupling_eV": 1.04, "spin_orbit_coupling_included": true, "bare_ionisation_energy_eV": 4.96, "bare_electron_affinity_eV": 3.63}, "film": {"formula": "V3Ge", "space_group": "Pm-3n", "lattice_lengths_A": [4.73, 4.73, 4.73], "face": "(100)", "cells_in_the_ending": 1, "outer_planes_before_relaxing": "V, V₂Ge at 1.2 Å, V at 2.4 Å", "on_the_relaxed_bare_face": "each element's outermost atom lies at a depth of 0.0 Å for V and 1.1 Å for Ge", "note": "The lattice lengths are the unstrained crystal's, and the bare levels the strained film's.", "bare_work_function_eV": 3.76}, "fit": "4 cells of V₃Ge(100) on 5 of GeSe(100), with [010] along [001], in 86.5 Å² and 180 atoms; the film is strained by +0.0% and −3.4% in the plane and +1.5% along its normal", "values": {"electron_barrier_eV": 0.4, "hole_barrier_eV": 0.93, "work_of_separation_J_per_m2": 2.25, "shortest_distance_across_A": 2.41, "interface_dipole_eV": -0.27}, "standard_errors": {}, "definitions": {"electron_barrier_eV": "The substrate's conduction edge less the Fermi level.", "hole_barrier_eV": "The Fermi level less the substrate's valence edge.", "work_of_separation_J_per_m2": "The energy to part the interface into two relaxed slabs, with the film still strained.", "shortest_distance_across_A": "The shortest distance between an atom of the substrate and one of the film.", "interface_dipole_eV": "How far joining raises the film's levels against the substrate's, from where a common vacuum level puts them."}, "search": ["the learned potential PET-MAD, with D3's dispersion, relaxed 32 placings of 2 pairs of endings, and has a work of separation of 2.35 J/m² for this one", "GeSe ends, before relaxing and in one cell of its face, in GeSe, GeSe at 2.6 Å", "V₃Ge ends, before relaxing and in one cell of its face, in V, V₂Ge at 1.2 Å, V at 2.4 Å"], "other_endings": ["in the same DFT with V₃Ge ending in V₂Ge, V at 1.2 Å, V₂Ge at 2.4 Å, which ranks 0.52 J/m² behind: electron barrier 0.53 eV, hole barrier 0.80 eV, dipole +0.07 eV and work of separation 1.69 J/m², with a bare work function of 4.23 eV for V₃Ge and V–Se nearest across (its joined cell's furthest atom, of Ge, moved 1.07 Å)"], "bonding": "shortest distance across 2.41 Å (V–Se, the film's atom first); contacts within 1.17 times their covalent radii and 0.7 Å of both atoms' shortest: V–Se 16.2 per nm² at 2.41–2.73 Å, V–Ge 18.5 per nm² at 2.45–3.08 Å, Ge–Ge 4.6 per nm² at 2.56–2.57 Å", "structure": {"cell_A": [[0.0, 4.571, 0.0], [-18.927, 0.0, 0.0], [0.0, 0.0, 50.4]], "symbols": "Ge Se Se Ge Ge Se Se Ge Ge Se Se Ge Ge Se Se Ge Ge Se Se Ge Ge Se Se Ge Ge Se Se Ge Ge Se Se Ge Ge Se Se Ge Ge Se Se Ge Ge Se Se Ge Ge Se Se Ge Ge Se Se Ge Ge Se Se Ge Ge Se Se Ge Ge Se Se Ge Ge Se Se Ge Ge Se Se Ge Ge Se Se Ge Ge Se Se Ge Ge Se Se Ge Ge Se Se Ge Ge Se Se Ge Ge Se Se Ge Ge Se Se Ge V V Ge V V V Ge V V V Ge V V V Ge V V V Ge V V V Ge V V V Ge V V V Ge V V V Ge V V V Ge V V V Ge V V V Ge V V V Ge V V V Ge V V V Ge V V V Ge V V V Ge V V V Ge V V V Ge V V V Ge V", "substrate_atoms": 100, "positions_from_the_learned_potential_A": [[-12.31, 2.82, 6.76], [-14.2, 4.54, 6.97], [-12.3, 2.26, 9.23], [-14.2, 0.55, 9.45], [-12.3, 4.04, 12.28], [-14.2, 2.34, 12.55], [-12.3, 0.05, 14.77], [-14.2, 1.75, 15.04], [-12.3, 2.82, 17.73], [-14.2, 4.52, 18.0], [-12.3, 2.23, 20.23], [-14.2, 0.53, 20.49], [-12.3, 4.04, 23.18], [-14.2, 2.34, 23.45], [-12.3, 0.05, 25.68], [-14.2, 1.75, 25.95], [-12.25, 3.32, 28.14], [-14.15, 0.09, 28.95], [-13.02, 2.81, 31.85], [-14.49, 0.57, 31.93], [-8.52, 2.82, 6.76], [-10.41, 4.54, 6.97], [-8.52, 2.26, 9.23], [-10.41, 0.55, 9.45], [-8.52, 4.04, 12.28], [-10.41, 2.34, 12.55], [-8.52, 0.05, 14.77], [-10.41, 1.75, 15.04], [-8.52, 2.82, 17.73], [-10.41, 4.52, 18.0], [-8.52, 2.23, 20.23], [-10.41, 0.53, 20.49], [-8.52, 4.04, 23.18], [-10.41, 2.34, 23.45], [-8.52, 0.05, 25.68], [-10.41, 1.75, 25.95], [-8.52, 3.39, 28.28], [-10.41, 0.3, 28.95], [-8.52, 2.85, 31.86], [-10.74, 0.54, 31.78], [-4.74, 2.82, 6.76], [-6.63, 4.54, 6.97], [-4.73, 2.26, 9.23], [-6.63, 0.55, 9.45], [-4.73, 4.04, 12.28], [-6.62, 2.34, 12.55], [-4.73, 0.05, 14.77], [-6.62, 1.75, 15.04], [-4.73, 2.82, 17.73], [-6.62, 4.52, 18.0], [-4.73, 2.23, 20.23], [-6.62, 0.53, 20.49], [-4.73, 4.04, 23.18], [-6.62, 2.34, 23.45], [-4.73, 0.05, 25.68], [-6.62, 1.75, 25.95], [-4.78, 3.32, 28.14], [-6.62, 0.3, 28.95], [-4.03, 2.81, 31.84], [-6.29, 0.53, 31.78], [-0.95, 2.82, 6.76], [-2.84, 4.54, 6.97], [-0.95, 2.26, 9.23], [-2.84, 0.55, 9.45], [-0.95, 4.04, 12.28], [-2.84, 2.34, 12.55], [-0.95, 0.05, 14.77], [-2.84, 1.75, 15.04], [-0.95, 2.82, 17.73], [-2.84, 4.52, 18.0], [-0.95, 2.23, 20.23], [-2.84, 0.53, 20.49], [-0.95, 4.04, 23.18], [-2.84, 2.34, 23.45], [-0.95, 0.05, 25.68], [-2.84, 1.75, 25.95], [-1.09, 2.96, 28.45], [-2.88, 0.09, 28.96], [-0.7, 2.06, 30.91], [-2.56, 0.57, 31.94], [-16.09, 2.82, 6.76], [-17.98, 4.54, 6.97], [-16.09, 2.26, 9.23], [-17.98, 0.55, 9.45], [-16.09, 4.04, 12.28], [-17.98, 2.34, 12.55], [-16.09, 0.05, 14.77], [-17.98, 1.75, 15.04], [-16.09, 2.82, 17.73], [-17.98, 4.52, 18.0], [-16.09, 2.23, 20.23], [-17.98, 0.53, 20.49], [-16.09, 4.04, 23.18], [-17.98, 2.34, 23.45], [-16.09, 0.05, 25.68], [-17.98, 1.75, 25.95], [-15.94, 2.96, 28.45], [-17.98, 4.46, 29.0], [-16.34, 2.06, 30.91], [-17.98, 0.09, 31.53], [-13.26, 3.94, 43.57], [-13.26, 1.95, 43.56], [-10.89, 0.66, 43.64], [-10.89, 2.95, 42.55], [-12.06, 0.66, 41.27], [-9.73, 0.66, 41.28], [-13.26, 2.94, 41.21], [-10.89, 2.94, 40.13], [-13.26, 4.08, 38.89], [-13.26, 1.81, 38.9], [-10.89, 0.66, 38.9], [-10.89, 2.94, 37.68], [-12.07, 0.64, 36.55], [-9.71, 0.64, 36.55], [-13.25, 2.93, 36.51], [-10.88, 2.9, 35.28], [-13.25, 4.06, 34.16], [-13.26, 1.75, 34.15], [-10.9, 0.61, 34.29], [-10.81, 2.84, 32.82], [-8.52, 3.94, 43.57], [-8.53, 1.95, 43.56], [-6.16, 0.66, 43.64], [-6.16, 2.95, 42.55], [-7.32, 0.66, 41.27], [-4.99, 0.66, 41.28], [-8.52, 2.94, 41.21], [-6.16, 2.94, 40.13], [-8.53, 4.08, 38.89], [-8.53, 1.81, 38.9], [-6.16, 0.66, 38.9], [-6.16, 2.94, 37.68], [-7.34, 0.64, 36.55], [-4.98, 0.64, 36.55], [-8.52, 2.93, 36.52], [-6.17, 2.9, 35.28], [-8.53, 4.03, 34.14], [-8.52, 1.75, 34.18], [-6.16, 0.61, 34.29], [-6.23, 2.83, 32.82], [-3.79, 3.94, 43.57], [-3.79, 1.95, 43.56], [-1.43, 0.66, 43.64], [-1.43, 2.95, 42.55], [-2.59, 0.66, 41.27], [-0.26, 0.66, 41.28], [-3.79, 2.94, 41.21], [-1.43, 2.94, 40.13], [-3.79, 4.08, 38.89], [-3.79, 1.81, 38.9], [-1.43, 0.66, 38.9], [-1.43, 2.95, 37.69], [-2.59, 0.65, 36.51], [-0.25, 0.71, 36.55], [-3.79, 2.93, 36.51], [-1.43, 2.99, 35.28], [-3.81, 4.06, 34.16], [-3.79, 1.75, 34.15], [-1.37, 0.72, 34.22], [-1.55, 3.06, 32.9], [-17.99, 3.94, 43.57], [-17.99, 1.95, 43.56], [-15.62, 0.66, 43.64], [-15.62, 2.95, 42.55], [-16.79, 0.66, 41.27], [-14.46, 0.66, 41.28], [-17.99, 2.94, 41.21], [-15.62, 2.94, 40.13], [-17.99, 4.08, 38.89], [-17.99, 1.81, 38.9], [-15.62, 0.66, 38.9], [-15.62, 2.95, 37.68], [-16.8, 0.71, 36.55], [-14.46, 0.65, 36.51], [-17.99, 3.0, 36.52], [-15.62, 2.99, 35.28], [-17.99, 4.09, 34.0], [-17.99, 1.95, 34.18], [-15.68, 0.73, 34.22], [-15.5, 3.06, 32.9]], "relaxed_positions_A": [[-12.31, 2.82, 6.76], [-14.2, 4.54, 6.97], [-12.3, 2.26, 9.23], [-14.2, 0.55, 9.45], [-12.3, 4.04, 12.28], [-14.2, 2.34, 12.55], [-12.3, 0.05, 14.77], [-14.2, 1.75, 15.04], [-12.3, 2.82, 17.73], [-14.2, 4.52, 18.0], [-12.3, 2.23, 20.23], [-14.2, 0.53, 20.49], [-12.3, 4.04, 23.18], [-14.2, 2.34, 23.45], [-12.3, 0.05, 25.68], [-14.2, 1.75, 25.95], [-12.29, 3.31, 28.14], [-14.13, 0.11, 28.97], [-13.04, 2.72, 31.97], [-14.51, 0.51, 32.11], [-8.52, 2.82, 6.76], [-10.41, 4.54, 6.97], [-8.52, 2.26, 9.23], [-10.41, 0.55, 9.45], [-8.52, 4.04, 12.28], [-10.41, 2.34, 12.55], [-8.52, 0.05, 14.77], [-10.41, 1.75, 15.04], [-8.52, 2.82, 17.73], [-10.41, 4.52, 18.0], [-8.52, 2.23, 20.23], [-10.41, 0.53, 20.49], [-8.52, 4.04, 23.18], [-10.41, 2.34, 23.45], [-8.52, 0.05, 25.68], [-10.41, 1.75, 25.95], [-8.52, 3.34, 28.22], [-10.39, 0.24, 28.93], [-8.53, 2.71, 32.01], [-10.83, 0.48, 31.81], [-4.74, 2.82, 6.76], [-6.63, 4.54, 6.97], [-4.73, 2.26, 9.23], [-6.63, 0.55, 9.45], [-4.73, 4.04, 12.28], [-6.62, 2.34, 12.55], [-4.73, 0.05, 14.77], [-6.62, 1.75, 15.04], [-4.73, 2.82, 17.73], [-6.62, 4.52, 18.0], [-4.73, 2.23, 20.23], [-6.62, 0.53, 20.49], [-4.73, 4.04, 23.18], [-6.62, 2.34, 23.45], [-4.73, 0.05, 25.68], [-6.62, 1.75, 25.95], [-4.75, 3.32, 28.14], [-6.64, 0.24, 28.93], [-4.01, 2.72, 31.96], [-6.22, 0.48, 31.81], [-0.95, 2.82, 6.76], [-2.84, 4.54, 6.97], [-0.95, 2.26, 9.23], [-2.84, 0.55, 9.45], [-0.95, 4.04, 12.28], [-2.84, 2.34, 12.55], [-0.95, 0.05, 14.77], [-2.84, 1.75, 15.04], [-0.95, 2.82, 17.73], [-2.84, 4.52, 18.0], [-0.95, 2.23, 20.23], [-2.84, 0.53, 20.49], [-0.95, 4.04, 23.18], [-2.84, 2.34, 23.45], [-0.95, 0.05, 25.68], [-2.84, 1.75, 25.95], [-1.05, 3.02, 28.45], [-2.9, 0.12, 28.97], [-0.65, 2.0, 30.88], [-2.54, 0.51, 32.12], [-16.09, 2.82, 6.76], [-17.98, 4.54, 6.97], [-16.09, 2.26, 9.23], [-17.98, 0.55, 9.45], [-16.09, 4.04, 12.28], [-17.98, 2.34, 12.55], [-16.09, 0.05, 14.77], [-17.98, 1.75, 15.04], [-16.09, 2.82, 17.73], [-17.98, 4.52, 18.0], [-16.09, 2.23, 20.23], [-17.98, 0.53, 20.49], [-16.09, 4.04, 23.18], [-17.98, 2.34, 23.45], [-16.09, 0.05, 25.68], [-17.98, 1.75, 25.95], [-15.99, 3.01, 28.46], [-17.98, 4.5, 28.76], [-16.39, 1.99, 30.88], [-17.99, -0.87, 31.89], [-13.26, 3.82, 43.74], [-13.26, 1.83, 43.73], [-10.89, 0.54, 43.81], [-10.89, 2.83, 42.72], [-12.06, 0.54, 41.44], [-9.73, 0.54, 41.45], [-13.26, 2.82, 41.38], [-10.89, 2.82, 40.3], [-13.26, 3.96, 39.06], [-13.26, 1.69, 39.06], [-10.89, 0.54, 39.07], [-10.89, 2.82, 37.85], [-12.04, 0.53, 36.68], [-9.74, 0.52, 36.67], [-13.25, 2.82, 36.67], [-10.86, 2.81, 35.41], [-13.27, 3.96, 34.29], [-13.29, 1.67, 34.29], [-10.9, 0.52, 34.37], [-10.82, 2.8, 32.89], [-8.52, 3.82, 43.74], [-8.53, 1.83, 43.73], [-6.16, 0.54, 43.81], [-6.16, 2.83, 42.72], [-7.33, 0.54, 41.44], [-5.0, 0.54, 41.45], [-8.53, 2.82, 41.38], [-6.16, 2.82, 40.3], [-8.53, 3.96, 39.06], [-8.53, 1.69, 39.06], [-6.16, 0.54, 39.07], [-6.17, 2.82, 37.85], [-7.31, 0.52, 36.67], [-5.01, 0.53, 36.68], [-8.53, 2.81, 36.7], [-6.2, 2.81, 35.41], [-8.53, 3.93, 34.31], [-8.53, 1.65, 34.35], [-6.16, 0.52, 34.37], [-6.24, 2.8, 32.89], [-3.79, 3.82, 43.74], [-3.79, 1.83, 43.73], [-1.43, 0.54, 43.81], [-1.43, 2.83, 42.72], [-2.59, 0.54, 41.44], [-0.26, 0.54, 41.45], [-3.79, 2.82, 41.38], [-1.43, 2.82, 40.3], [-3.8, 3.96, 39.06], [-3.8, 1.69, 39.06], [-1.43, 0.54, 39.07], [-1.43, 2.83, 37.84], [-2.58, 0.53, 36.66], [-0.27, 0.57, 36.71], [-3.8, 2.82, 36.67], [-1.42, 2.86, 35.44], [-3.78, 3.96, 34.29], [-3.76, 1.67, 34.29], [-1.37, 0.6, 34.39], [-1.48, 2.95, 32.93], [-17.99, 3.82, 43.74], [-17.99, 1.83, 43.73], [-15.62, 0.54, 43.81], [-15.62, 2.83, 42.72], [-16.79, 0.54, 41.44], [-14.46, 0.54, 41.45], [-17.99, 2.82, 41.38], [-15.62, 2.82, 40.3], [-17.99, 3.96, 39.06], [-17.99, 1.69, 39.06], [-15.62, 0.54, 39.07], [-15.62, 2.83, 37.85], [-16.79, 0.57, 36.71], [-14.47, 0.53, 36.66], [-17.99, 2.86, 36.69], [-15.63, 2.86, 35.44], [-17.99, 3.98, 34.32], [-17.99, 1.81, 34.31], [-15.68, 0.6, 34.39], [-15.58, 2.96, 32.93]], "largest_force_eV_per_A": 0.041}, "notes_on_the_results": {"warnings": ["The joined cell has rearranged, moving an atom of Ge in GeSe by 1.5 Å, and another search could end elsewhere.", "The calculated cell of GeSe differs in shape from its measured one by over 5%, so the fit and the strains may not be the real crystal's."]}, "run_times": ["structure search with the learned potential PET-MAD and D3 (180 atoms): 486 s on 16 vCPUs (AMD EPYC).", "r²SCAN+rVV10 potentials and edges of a bulk crystal in our DFT code (8 atoms): 7 s on 16 vCPUs (AMD EPYC).", "HSE06 band edges of a bulk crystal in our DFT code (8 atoms): 10 s on 16 vCPUs (AMD EPYC).", "r²SCAN+rVV10 relaxation of a slab in our DFT code, 6 runs (80 to 180 atoms): 255 to 4,156 s each on 16 vCPUs (AMD EPYC, Intel Xeon).", "r²SCAN+rVV10 single point of a slab in our DFT code, 2 runs (180 atoms): 198 to 481 s each on 60 vCPUs (AMD EPYC, Intel Xeon).", "r²SCAN+rVV10 single point of a slab in our DFT code, 3 runs (80 to 100 atoms): 98 to 214 s each on 16 vCPUs (Intel Xeon)."]}